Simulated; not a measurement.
{"formula": "SrSn2S3", "space_group": "P2_1/c", "property": "band gap", "method": {"name": "HSE06, without phonons or spin–orbit coupling, but for the values that name the coupling", "program": "dft", "known_error": "In our tests on 150 semiconductors to which it gave 1 to 4 eV, HSE06 missed the measured gap by 0.3 eV on average, and was up to about 1 eV too narrow in ionic ones."}, "notes": ["HSE06's band edges were sought on its k-mesh, at points where the ground state's bands lie at or near their edges, and where its own levels pointed to a narrower gap. So a place that symmetry doesn't fix is usually taken from those bands, and is only rough.", "The change that spin–orbit coupling makes to the gap is from HSE06 made self-consistent with it.", "Coordinates of k are in the reciprocal axes of the conventional cell."], "structure": {"cell": {"a": 6.055, "b": 12.455, "c": 8.279, "beta": 84.02}, "sites": [["Sr", "4e", 0.2567, 0.0856, 0.3815], ["Sn", "4e", 0.2504, 0.7624, 0.8907], ["Sn", "4e", 0.2566, 0.084, 0.8879], ["S", "4e", 0.2436, 0.5757, 0.1576], ["S", "4e", 0.3255, 0.2417, 0.6437], ["S", "4e", 0.3164, 0.5867, 0.6318]], "relaxed_in": "r²SCAN+rVV10", "starting_structure": "a calculated one from the Alexandria database"}, "values": {"band_gap_eV": 1.43, "gap_type": "indirect", "valence_top_at": "zone-boundary point k = (0.5, 0, 0)", "conduction_bottom_at": "near k = (0.52, 0, 0.37)", "least_direct_gap_eV": 1.57, "least_direct_gap_at": "zone-boundary point k = (0.5, 0, 0)", "band_gap_with_spin_orbit_eV": 1.41, "least_direct_gap_with_spin_orbit_eV": 1.52}, "ground_state": {"method": "r²SCAN+rVV10", "program": "dft", "energy_above_hull_meV_per_atom": 52, "band_gap_eV": 1.14, "band_gap_with_spin_orbit_eV": 1.12, "magnetic_order": "none"}, "notes_on_the_results": {"notes": ["At their nearest, the two edges' k-points lie 0.28 Å⁻¹ apart."]}, "run_times": {"this_property": ["HSE06 single point with band energies (24 atoms, 24 k-points, bands at 4 k-points): 38 s on 32 vCPUs (AMD EPYC).", "HSE06 single point with band energies (24 atoms, 6 k-points, bands at 2 k-points): 19 s on 16 vCPUs (AMD EPYC).", "HSE06+SOC single point with band energies (24 atoms, 6 k-points, bands at 2 k-points): 72 s on 32 vCPUs (AMD EPYC).", "Together these used 64 vCPU-minutes."]}}